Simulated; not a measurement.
{"series": "Na adatoms on free-standing monolayers", "what_changes": "the monolayer", "about": "These values are gathered from the members' own records, and the series may have further members that aren't given here. A pair of members is compared in the methods that have both. The methods disagree on it if two put it in opposite orders, each by more than any stated margin, and it's otherwise too close to tell if one is within that margin. Signs are counted likewise. A percentage is null where the mean size is within the margin. Agreement between methods doesn't show that they're right.", "quantities": [{"quantity": "barrier for hopping, in the easiest direction, in eV", "methods_and_checks": ["Plane-wave PAW in the DFT code. Sites and paths were searched on a learned potential that was corrected to each member's first method, and were converged in every semilocal one, while any hybrid's values are single points. A barrier for hopping is the highest saddle on the lowest route that was found from the adatom's lowest site to a copy of it, less that site's energy. On flat faces, mostly of metals, r²SCAN+rVV10's barriers have a median error of 26% against 87 measurements, which misses our mark of 20%. Only 9 of them weren't on metals."], "members": [{"member": "graphene", "r²SCAN+rVV10": 0.109, "rev-vdW-DF2": 0.076, "PBEsol": 0.102}, {"member": "monolayer 1T-HfSe₂", "note": "Its own record lists a doubt.", "r²SCAN+rVV10": 0.134, "rev-vdW-DF2": 0.118, "PBEsol": 0.124, "HSE06": 0.124}, {"member": "monolayer 1T-HfS₂", "note": "Its own record lists a doubt.", "r²SCAN+rVV10": 0.139, "rev-vdW-DF2": 0.123, "PBEsol": 0.13, "HSE06": 0.129}, {"member": "monolayer 1T-PtSe₂", "note": "Its own record lists a doubt.", "r²SCAN+rVV10": 0.112, "rev-vdW-DF2": 0.093, "PBEsol": 0.098, "HSE06": 0.098}, {"member": "monolayer 1T-PtS₂", "note": "Its own record lists a doubt.", "r²SCAN+rVV10": 0.102, "rev-vdW-DF2": 0.08, "PBEsol": 0.084, "HSE06": 0.089}, {"member": "monolayer 1T-SnS₂", "note": "Its own record lists a doubt.", "r²SCAN+rVV10": 0.118, "rev-vdW-DF2": 0.111, "PBEsol": 0.108, "HSE06": 0.112}, {"member": "monolayer 1T-ZrS₂", "note": "Its own record lists a doubt.", "r²SCAN+rVV10": 0.145, "rev-vdW-DF2": 0.129, "PBEsol": 0.136, "HSE06": 0.135}, {"member": "monolayer MoSe₂", "note": "Its own record lists a doubt.", "r²SCAN+rVV10": 0.108, "rev-vdW-DF2": 0.062, "PBEsol": 0.071, "HSE06": 0.118}, {"member": "monolayer MoS₂", "note": "Its own record lists a doubt.", "r²SCAN+rVV10": 0.103, "rev-vdW-DF2": 0.072, "PBEsol": 0.073, "HSE06": 0.112}, {"member": "monolayer MoTe₂", "note": "Its own record lists a doubt.", "r²SCAN+rVV10": 0.051, "rev-vdW-DF2": 0.066, "PBEsol": 0.079, "HSE06": 0.05}, {"member": "monolayer WSe₂", "r²SCAN+rVV10": 0.07, "rev-vdW-DF2": 0.047, "PBEsol": 0.057, "HSE06": 0.061}, {"member": "monolayer WS₂", "r²SCAN+rVV10": 0.078, "rev-vdW-DF2": 0.054, "PBEsol": 0.064, "HSE06": 0.073}, {"member": "monolayer h-BN", "note": "Its own record lists a doubt.", "rev-vdW-DF2": 0.002}], "agreement": {"margin": 0.02, "all methods": {"on_each_member's_sign": {"agree": 12, "disagree": 0}, "on_each_pair's_order": {"agree": 27, "disagree": 0, "too_close_to_tell": 39}}, "r²SCAN+rVV10 against rev-vdW-DF2": {"on_each_member's_sign": {"agree": 12, "disagree": 0}, "on_each_pair's_order": {"agree": 35, "disagree": 0, "too_close_to_tell": 31}, "mean_difference": 0.0198, "mean_absolute_difference_as_percent_of_the_mean_size": 26.0, "mean_absolute_difference_in_changes_between_members_as_percent_of_their_mean_size": 48.7}, "PBEsol against rev-vdW-DF2": {"on_each_member's_sign": {"agree": 12, "disagree": 0}, "on_each_pair's_order": {"agree": 37, "disagree": 0, "too_close_to_tell": 29}, "mean_difference": 0.00792, "mean_absolute_difference_as_percent_of_the_mean_size": 9.8, "mean_absolute_difference_in_changes_between_members_as_percent_of_their_mean_size": 22.8}, "HSE06 against rev-vdW-DF2": {"on_each_member's_sign": {"agree": 11, "disagree": 0}, "on_each_pair's_order": {"agree": 25, "disagree": 0, "too_close_to_tell": 30}, "mean_difference": 0.0133, "mean_absolute_difference_as_percent_of_the_mean_size": 18.6, "mean_absolute_difference_in_changes_between_members_as_percent_of_their_mean_size": 59.8}}}, {"quantity": "adsorption energy, in eV", "methods_and_checks": ["Plane-wave PAW in the DFT code. Sites and paths were searched on a learned potential that was corrected to each member's first method, and were converged in every semilocal one, while any hybrid's values are single points. An adsorption energy is from the clean slab and the free atom, and is negative where the atom binds. Against 26 measured adsorption energies of metal atoms, nearly all on metals, r²SCAN+rVV10's median error is 26% (0.53 eV; always guessing the measured median gives 15%), and it binds too strongly in 21. That misses our mark of 10%."], "members": [{"member": "graphene", "r²SCAN+rVV10": -0.795, "rev-vdW-DF2": -0.685, "PBEsol": -0.749}, {"member": "monolayer 1T-HfSe₂", "note": "Its own record lists a doubt.", "r²SCAN+rVV10": -2.294, "rev-vdW-DF2": -2.148, "PBEsol": -2.303, "HSE06+D3(BJ)": -2.282}, {"member": "monolayer 1T-HfS₂", "note": "Its own record lists a doubt.", "r²SCAN+rVV10": -2.428, "rev-vdW-DF2": -2.305, "PBEsol": -2.452, "HSE06+D3(BJ)": -2.374}, {"member": "monolayer 1T-PtSe₂", "note": "Its own record lists a doubt.", "r²SCAN+rVV10": -1.778, "rev-vdW-DF2": -1.635, "PBEsol": -1.658, "HSE06+D3(BJ)": -1.721}, {"member": "monolayer 1T-PtS₂", "note": "Its own record lists a doubt.", "r²SCAN+rVV10": -1.943, "rev-vdW-DF2": -1.789, "PBEsol": -1.798, "HSE06+D3(BJ)": -1.814}, {"member": "monolayer 1T-SnS₂", "note": "Its own record lists a doubt.", "r²SCAN+rVV10": -2.468, "rev-vdW-DF2": -2.45, "PBEsol": -2.454, "HSE06+D3(BJ)": -2.351}, {"member": "monolayer 1T-ZrS₂", "note": "Its own record lists a doubt.", "r²SCAN+rVV10": -2.647, "rev-vdW-DF2": -2.5, "PBEsol": -2.634, "HSE06+D3(BJ)": -2.573}, {"member": "monolayer MoSe₂", "note": "Its own record lists a doubt.", "r²SCAN+rVV10": -1.126, "rev-vdW-DF2": -0.933, "PBEsol": -0.932, "HSE06+D3(BJ)": -1.311}, {"member": "monolayer MoS₂", "note": "Its own record lists a doubt.", "r²SCAN+rVV10": -1.397, "rev-vdW-DF2": -1.14, "PBEsol": -1.118, "HSE06+D3(BJ)": -1.549}, {"member": "monolayer MoTe₂", "note": "Its own record lists a doubt.", "r²SCAN+rVV10": -1.108, "rev-vdW-DF2": -0.855, "PBEsol": -0.905, "HSE06+D3(BJ)": -1.436}, {"member": "monolayer WSe₂", "r²SCAN+rVV10": -0.768, "rev-vdW-DF2": -0.705, "PBEsol": -0.692, "HSE06+D3(BJ)": -0.846}, {"member": "monolayer WS₂", "r²SCAN+rVV10": -0.937, "rev-vdW-DF2": -0.869, "PBEsol": -0.844, "HSE06+D3(BJ)": -0.984}, {"member": "monolayer h-BN", "note": "Its own record lists a doubt.", "r²SCAN+rVV10": -0.135, "rev-vdW-DF2": -0.15, "PBEsol": -0.054, "HSE06+D3(BJ)": -0.313}], "agreement": {"margin": 0.02, "all methods": {"on_each_member's_sign": {"agree": 13, "disagree": 0}, "on_each_pair's_order": {"agree": 74, "disagree": 2, "too_close_to_tell": 2}}, "rev-vdW-DF2 against r²SCAN+rVV10": {"on_each_member's_sign": {"agree": 13, "disagree": 0}, "on_each_pair's_order": {"agree": 75, "disagree": 0, "too_close_to_tell": 3}, "mean_difference": 0.128, "mean_absolute_difference_as_percent_of_the_mean_size": 8.5, "mean_absolute_difference_in_changes_between_members_as_percent_of_their_mean_size": 10.1}, "PBEsol against r²SCAN+rVV10": {"on_each_member's_sign": {"agree": 13, "disagree": 0}, "on_each_pair's_order": {"agree": 76, "disagree": 0, "too_close_to_tell": 2}, "mean_difference": 0.0947, "mean_absolute_difference_as_percent_of_the_mean_size": 6.5, "mean_absolute_difference_in_changes_between_members_as_percent_of_their_mean_size": 11.4}, "HSE06+D3(BJ) against r²SCAN+rVV10": {"on_each_member's_sign": {"agree": 12, "disagree": 0}, "on_each_pair's_order": {"agree": 64, "disagree": 1, "too_close_to_tell": 1}, "mean_difference": -0.0438, "mean_absolute_difference_as_percent_of_the_mean_size": 7.4, "mean_absolute_difference_in_changes_between_members_as_percent_of_their_mean_size": 17.7}}}]}